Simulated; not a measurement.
{"formula": "Ba2PdCuAl4", "space_group": "Amm2", "property": "optical response and colour of a metal", "method": {"name": "r²SCAN", "program": "dft", "known_error": "In our tests on 21 metals, its reflectance near 633 nm missed the measured one by 4 percentage points in the median, but by 19 to 28 in copper, TiN and AuAl₂, and in an earlier test by 38 in VN."}, "notes": ["The spectrum is that of independent particles, without local fields or spin–orbit coupling. The free electrons' damping isn't calculated, but taken as 0.1 eV. The transitions between bands are smeared by 0.1 eV, and their lifetimes, which would smooth peaks and dips, are left out.", "A reflectance is a flat surface's at normal incidence, and the colour is that of its mirror reflection in daylight. They and ε are means over polarisations. The film is free-standing and has that mean ε, and the sunlight is AM1.5G. The sphere is far smaller than the wavelength, and a value for a range is a mean over photon energy. The dip is the lowest clear local minimum from 390 to 750 nm, and its place is only rough.", "The lowest plasmon is taken as the first energy at which ε₁ rises through zero with an ε₂ under 2, or under 5 if that zero is sharp. The strongest peak of energy loss can lie far higher. Over 8 eV ε₁ often grazes zero, so the plasmon can be many eV wide, and another zero could have counted. Its energy hasn't been tested against measurement."], "structure": {"cell": {"a": 7.378, "b": 4.243, "c": 12.381}, "sites": [["Ba", "2a", 0, 0, 0], ["Ba", "2b", 0.5, 0, 0.0776], ["Pd", "2a", 0, 0, 0.2671], ["Cu", "2b", 0.5, 0, 0.8073], ["Al", "4c", 0.1886, 0, 0.7304], ["Al", "4c", 0.3185, 0, 0.349]], "relaxed_in": "r²SCAN", "starting_structure": "a calculated one from the Open Quantum Materials Database"}, "values": {"unscreened_plasma_energy_of_free_electrons_eV": 3.75, "least_unscreened_plasma_energy_over_polarisations_eV": 2.87, "polarisation_of_plasmon_and_onset": "along b", "lowest_plasmon_eV": 10.87, "interband_onset_eV": null, "reflectance_percent": {"450 nm": 43, "550 nm": 43, "633 nm": 45, "650 nm": 47}, "permittivity_at_633_nm": {"ε1": -0.86, "ε2": 11}, "dip_in_reflectance": {"wavelength_nm": 410, "reflectance_percent": 42}, "interband_ε2": {"0.5 eV": 54, "0.75 eV": 43, "1 eV": 26, "1.25 eV": 17, "1.5 eV": 13, "2 eV": 11, "3 eV": 10, "5 eV": 5.2}, "plasmonic_quality_−ε1/ε2_at_633_nm": 0.08, "colour_CIELAB": {"L*": 72, "a*": 2, "b*": 0, "C*": 2}, "sunlight_absorbed_by_an_opaque_piece_percent": 45, "daylight_through_a_10_nm_film_percent": 38, "width_of_hyperbolic_range_eV": 0.0, "absorption_of_a_small_sphere_in_water_um2_per_um3": {"400 to 700 nm": 21, "700 to 1350 nm": 8.1}, "mean_interband_ε2_from_800_to_2500_nm": 29}, "ground_state": {"method": "r²SCAN", "program": "dft", "energy_above_hull_meV_per_atom": 0, "magnetic_order": "none"}, "notes_on_the_results": {"notes": ["The free electrons' plasma energy is 3.75 eV (4.0 along a, 4.3 along b and 2.9 along c). The plasmon is given for light polarised along b, where the crystal conducts best. With the transitions between bands, the lowest plasmon lies at 10.87 eV, where that polarisation's ε₁ rises through zero and ε₂, with the free electrons' part, is 0.73.", "For light polarised along b, the ε₂ of the transitions between bands is already over 1 at 0.3 eV, the lowest energy that is looked at, so no onset is given. A clear window, in which it stays under 1 just above the plasmon, is looked for only where the plasmon lies under 5 eV.", "At 633 nm, by axis, ε is 0.82 + 9.6i along a, −4.4 + 12i along b and 1.0 + 11i along c. Depending on the polarisation, it reflects 40% along a, 54% along b and 42% along c, a contrast of 14 points.", "The absorption of a small sphere of it in water has no strong, clear peak between 0.5 and 5 eV, but rises to 102 μm² per μm³ by 5 eV. The sphere's plasmon needs ε₁ near −3.5 and a small ε₂.", "From 1.20 eV to 3.50 eV, ε₁ is negative for one polarisation and positive for another, and that is the widest of several such stretches. But to count as hyperbolic it has to be larger in size than ε₂ in both, and no such range is 0.05 eV wide. Within that stretch it comes nearest at 2.29 eV, where ε is 2.7 + 12i along a, −2.4 + 10i along b and 1.8 + 10i along c."]}, "run_times": {"this_property": ["r²SCAN single point with independent-particle optics (8 atoms, 300 k-points, 70 empty bands, k·p interpolation between the k-points): 14 min on 4 vCPUs (AMD EPYC)."]}}